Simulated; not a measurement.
{"formula": "In3GaO6", "space_group": "R-3", "property": "surface energy and band edges", "of": {"face": "(1 1 -2 0)", "terminations": ["half a plane of O, with O at 0.76 Å beneath it as cut", "O, with In at 0.15 Å, half a plane of O at 0.52 Å and In at 0.72 Å beneath it as cut"]}, "method": {"name": "r²SCAN on a slab", "program": "dft"}, "notes": ["The cut isn't flat, but goes round some atoms.", "The cut breaks 14.7 In–O (2.15 to 2.25 Å) and 3.7 Ga–O (1.98 to 2.01 Å) bonds per nm², for the two new faces together.", "The slab's two sides differ, so its energy and stress are their means, and any pair of numbers is in the order of the terminations.", "The slab is bare and stoichiometric. A learned potential (PET-OMat) chose its cut.", "The remaining notes are on the crystal's structure and ground state.", "The gap of an oxide of Zn, Cd, In or tetravalent Sn in r²SCAN is often half the real one."], "caution": "Some of these results are doubtful; see the notes after them.", "structure": {"cell": {"a": 8.94, "c": 10.578}, "sites": [["In", "18f", 0.0426, 0.2667, 0.2067], ["Ga", "3a", 0, 0, 0], ["Ga", "3b", 0, 0, 0.5], ["O", "18f", 0.0241, 0.2036, 0.4026], ["O", "18f", 0.0268, 0.185, 0.883]], "relaxed_in": "r²SCAN", "starting_structure": "a calculated one from the Alexandria database", "slab": {"atoms": 100, "thickness_A": 22.3, "surface_cell": {"a": 6.25, "b": 8.74, "gamma": 91.9}}}, "values": {"mean_surface_energy_J_per_m2": null, "ionisation_energy_eV": null, "electron_affinity_eV": null}, "ground_state": {"method": "r²SCAN", "program": "dft", "energy_above_hull_meV_per_atom": 20, "magnetic_order": "none"}, "notes_on_the_results": {"notes": ["As cut, the slab has an electric field inside, from a polar cut or from charge that passes between its sides, and it wasn't relaxed. Another termination of this face needn't have one. Such a field tilts a slab's levels, and makes its energy depend on its thickness. So its figures are unreliable, and none is given as a value."], "on_the_method": {"known_error": "None applies, since it gives no value."}}, "run_times": {"this_property": ["The learned potential PET-OMat, first guess at the structure, which DFT may not use (20 atoms): 11 s on 4 vCPUs (Intel Xeon).", "The learned potential PET-OMat, screening and relaxations of candidate slabs, 5 runs: from 2.0 min (at most 128 atoms, 1 face) to 5.5 min (at most 128 atoms, 13 faces) on 16 vCPUs, summing to 16 min.", "r²SCAN relaxation in a fixed cell, 6 runs (cell with vacuum): from 25 s (60 atoms, 6 k-points, 5 steps) to 2.3 min (120 atoms, 4 k-points, 8 steps) on 16 vCPUs (AMD EPYC), summing to 6.8 min.", "r²SCAN single point, 18 runs: from 14 s (40 atoms, 36 k-points) to 8.1 min (100 atoms, 63 k-points, cell with vacuum) on 16 vCPUs, summing to 31 min.", "r²SCAN single point, 3 runs (20 atoms): from 9 s (4×4×4 k-mesh) to 19 s (104 k-points) on 4 vCPUs, summing to 45 s.", "r²SCAN single point with band energies, 3 runs (cell with vacuum): from 96 s (100 atoms, 12 k-points, bands at 20 k-points) to 4.0 min (180 atoms, 8 k-points, bands at 11 k-points) on 16 vCPUs (AMD EPYC), summing to 7.4 min.", "r²SCAN single point with band energies, 2 runs (20 atoms, bands at 1 k-point): 8 s (54 k-points) and 10 s (32 k-points) on 4 vCPUs (AMD EPYC).", "HSE06 single point with band energies (20 atoms, 54 k-points, bands at 2 k-points): 40 s on 16 vCPUs (Intel Xeon).", "HSE06 single point, 2 runs (cell with vacuum): 24 min (80 atoms, 4 k-points) and 42 min (120 atoms, 2 k-points) on 32 vCPUs (AMD EPYC).", "HSE06 single point (60 atoms, 4 k-points, cell with vacuum): 10 min on 16 vCPUs (AMD EPYC).", "Together these used 55 vCPU-hours.", "These runs were for 6 cuts of its faces together."]}}